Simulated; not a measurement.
{"step": "H in the O vacancy → the vacancy + H on a nearby anion, in a cell of charge +1", "site": "a vacancy of O", "place": "5.6 Å into the amorphous HfO₂ from interface 2, amorphous HfO₂ over amorphous SiO₂", "stack": "amorphous HfO₂ on amorphous SiO₂", "series": ["the step H in the O vacancy → the vacancy + H on a nearby anion, in a cell of charge +1, at the O vacancy of amorphous HfO₂ in a stack of amorphous HfO₂ on amorphous SiO₂, by its depth at interface 2, amorphous HfO₂ over amorphous SiO₂"], "model": "The clean cell has 225 atoms and is 11.0 × 11.0 Å in the plane. It repeats 12 Å of amorphous HfO₂ and 12 Å of amorphous SiO₂, with no vacuum. The periodic stack has 12 Å of amorphous HfO₂ and 12 Å of amorphous SiO₂, with two abrupt interfaces and no hydrogen. Both glasses were melted and quenched together, with walls to keep their cations from mixing, on the learned potential NEP89, and then annealed on the learned potential PET-MAD, while a restraint kept the layers from polarising along the normal. This one was chosen from 12 that r²SCAN relaxed, by their energies, gaps, built-in fields and odd coordinations. r²SCAN aged it by keeping whichever of 441 local disturbances lowered it, and relaxed its atoms and its period at a fixed area. It is one model of many possible local structures.", "method": "Plane-wave PAW DFT in our DFT code, with waves that fade out about a cutoff of 510 eV and end at 561, the one k-point (¼, ¼, ¼) and 0.01 eV of Gaussian smearing. A model of springs sketched routes for this step, with its possible partners and the sides from which they meet. A learned potential followed those, and proposed 3 routes. The meta-GGA r²SCAN took a single point at each one's top, and relaxed the ends of each, with all atoms free in a fixed lattice. It ran a climbing-image nudged elastic band of five inner images on 1 of them. The screened hybrid HSE06 then relaxed that route's ends and band again. The values in the double range-separated hybrid HISS are single points on HSE06's structures. A charge's periodic images are removed by this study's own solution of Komsa and Pasquarello's model for layered dielectrics. A band edge is the bulk's in the same functional, lined up by the potential in its layer. Every functional's start, top and end were solved with a search for lower electronic states. This is one step at one site of one model, and another mechanism can be lower. The energies have no vibrations, tunnelling or temperature.", "known_errors": "Against 10 measured activation energies of H₂'s reaction with dangling bonds and of the H's loss, with zero-point terms, HSE06 was 0.35 eV off on average (16% of their size). That missed our marks, but beat predicting no change between like cases. The others' mean misses were: HISS 0.36 eV (17%), r²SCAN 0.39 eV (18%). At the Si and Ge of a channel, its barriers counted from H₂ in the gas were on average 0.33 eV too low (21%), and its energies to free an H atom 0.48 eV too high (18%). Some of the measured barriers count from H₂ dissolved in the oxide, which could move that first error by 0.1 eV (6%) either way. Those are all in Si, SiGe, SiC or SiO₂, and no other material's, passivant's or step's energy was checked. In 162 cases drawn at random, a wider search from another seed found a top over 0.1 eV lower in r²SCAN for 11, by up to 1.05 eV (65% of its barrier). In 124 cases, VASP's r²SCAN barrier on the same structures differed by 0.01 eV on average (0.9%).", "notes": ["In r²SCAN another route's end, with the products placed otherwise, lies 0.09 eV under this one's, so the barrier from there is that much higher."], "conventions": "The reaction energy is the end's less the start's. Each is this route's own local minimum, with the reactants or the products side by side, and their lowest form can lie well under it. Atoms keep their numbers in the clean stack, but for added ones and the site's own H, which follow those, and z runs across the layers. Each near atom is given in one periodic image, so a bond may cross the cell's edge. An IAO charge is an atom's charge in our DFT code's intrinsic atomic orbitals. This thin cell's gap is wider than the bulk's, so it can hold a carrier on atoms that it would leave in a thick layer.", "bonds_in_HSE06": {"broken": ["Hf11–H226", "Hf18–H226"], "formed": ["Hf37–O186", "O181–H226"]}, "barrier_eV": {"HSE06": 3.14, "HISS": 3.41, "r²SCAN": 3.15}, "reverse_barrier_eV": {"HSE06": 0.54, "HISS": 0.65, "r²SCAN": 0.47}, "reaction_energy_eV": {"HSE06": 2.6, "HISS": 2.75, "r²SCAN": 2.67}, "agreement_of_the_functionals": {"spread_of_the_barrier": "0.27 eV, or 9% of HSE06's barrier", "all_give_the_reaction_energy_one_sign": true}, "paths": {"HSE06": {"distance_along_it_angstrom": [0.0, 0.7, 1.5, 2.23, 2.95, 3.53, 4.24], "uncorrected_energy_eV": [0.0, 0.12, 1.07, 3.15, 2.73, 2.63, 2.6], "lengths_angstrom": {"Hf11–H226": [1.99, 2.02, 2.02, 2.1, 2.38, 2.43, 2.47], "Hf18–H226": [2.06, 2.0, 2.0, 2.13, 2.59, 2.83, 2.85], "Hf37–O186": [3.07, 3.23, 3.27, 3.18, 3.07, 2.89, 2.5], "O181–H226": [2.27, 2.22, 1.87, 1.1, 0.97, 0.97, 0.97]}}, "r²SCAN": {"distance_along_it_angstrom": [0.0, 0.77, 1.49, 2.28, 2.88, 3.47, 4.16], "uncorrected_energy_eV": [0.0, 0.15, 1.02, 3.15, 2.82, 2.69, 2.67], "lengths_angstrom": {"Hf11–H226": [1.98, 2.02, 2.02, 2.13, 2.37, 2.44, 2.47], "Hf18–H226": [2.05, 1.99, 1.99, 2.15, 2.54, 2.82, 2.85], "Hf37–O186": [3.06, 3.25, 3.27, 3.17, 3.07, 2.9, 2.55], "O181–H226": [2.27, 2.2, 1.9, 1.09, 0.98, 0.98, 0.98]}}}, "hydrogen's_vibrations_in_r²SCAN": {"moving_atoms_with_all_others_held": ["H226"], "harmonic_modes_per_cm": {"start": [808, 1247, 1454], "top": ["862i", 1415, 1775], "end": [594, 963, 3489]}, "zero_point_energy_to_add_eV": {"barrier": {"H": -0.02, "D": -0.014}, "reverse_barrier": {"H": -0.115, "D": -0.081}, "reaction_energy": {"H": 0.095, "D": 0.067}}}, "rates": {"about": "Estimates as (kT/h) exp(−barrier/kT), with any zero-point term above, and with no entropy or tunnelling. They are for atoms that already lie as at that end, so the supply of a reactant isn't in them. A barrier under 0.15 eV has none, nor has a path with no top between its ends, or an end that is held or that lies over a dip. The isotope ratio is from the harmonic partition functions of the modes above. An error of 0.1 eV is a factor of 18 at 125 °C, and of 6 at 400 °C.", "forward at 125 °C": {"log10_per_second": {"HSE06": -26.6, "HISS": -30.0, "r²SCAN": -26.7}, "spread_in_decades": 3.4, "rate_over_that_with_D_for_every_moving_H": 1.3}, "forward at 400 °C": {"log10_per_second": {"HSE06": -10.2, "HISS": -12.2, "r²SCAN": -10.3}, "spread_in_decades": 2.0, "rate_over_that_with_D_for_every_moving_H": 1.3}, "reverse at 125 °C": {"log10_per_second": {"HSE06": 7.5, "HISS": 6.1, "r²SCAN": 8.4}, "spread_in_decades": 2.3, "rate_over_that_with_D_for_every_moving_H": 3.1}, "reverse at 400 °C": {"log10_per_second": {"HSE06": 10.0, "HISS": 9.1, "r²SCAN": 10.5}, "spread_in_decades": 1.4, "rate_over_that_with_D_for_every_moving_H": 2.2}}, "electrons_in_HSE06": {"gap of amorphous HfO₂, eV": 5.55, "start": {"iao_charges": {"H226": -0.29, "Hf11": 1.54, "Hf18": 1.53, "Hf39": 1.6, "Hf30": 1.55, "O181": -0.73}, "localised orbitals over the valence edge of amorphous HfO₂": [{"eV": -0.16, "spin": "both", "filling": 1.0, "largest_shares": {"H226": 0.28, "O181": 0.12, "O101": 0.08, "O86": 0.07}}, {"eV": 5.61, "spin": "both", "filling": 0.0, "largest_shares": {"Hf11": 0.12, "Hf18": 0.07, "Hf12": 0.05, "H226": 0.05}}]}, "top": {"iao_charges": {"H226": 0.2, "Hf11": 1.4, "Hf18": 1.36, "Hf39": 1.51, "Hf30": 1.49, "O181": -0.75}, "localised orbitals over the valence edge of amorphous HfO₂": [{"eV": 3.33, "spin": "both", "filling": 1.0, "largest_shares": {"H226": 0.26, "Hf11": 0.13, "Hf18": 0.12, "O181": 0.1}}]}, "end": {"iao_charges": {"H226": 0.4, "Hf11": 1.37, "Hf18": 1.36, "Hf39": 1.5, "Hf30": 1.39, "O181": -0.73}, "localised orbitals over the valence edge of amorphous HfO₂": [{"eV": 3.41, "spin": "both", "filling": 1.0, "largest_shares": {"Hf11": 0.22, "Hf18": 0.19, "Hf30": 0.11, "O86": 0.07}}]}}, "ends_in_HSE06": {"start": [{"atom": "H226", "bonds_angstrom": {"Hf11": 1.988, "Hf18": 2.059}, "bond_angles_degrees": [110.0]}, {"atom": "Hf11", "bonds_angstrom": {"H226": 1.988, "O181": 2.011, "O163": 2.108, "O194": 2.124, "O65": 2.19, "O69": 2.338, "O204": 2.404}}, {"atom": "Hf18", "bonds_angstrom": {"O119": 2.017, "H226": 2.059, "O73": 2.083, "O86": 2.124, "O181": 2.141, "O55": 2.175, "O171": 2.235}}, {"atom": "Hf39", "bonds_angstrom": {"O203": 2.021, "O101": 2.057, "O112": 2.096, "O105": 2.133, "O65": 2.169, "O82": 2.255}}, {"atom": "Hf30", "bonds_angstrom": {"O64": 2.044, "O86": 2.07, "O101": 2.094, "O97": 2.095, "O109": 2.109, "O82": 2.17}}, {"atom": "O181", "bonds_angstrom": {"Hf11": 2.011, "Hf37": 2.099, "Hf18": 2.141}, "bond_angles_degrees": [103.1, 105.9, 150.8]}], "end": [{"atom": "H226", "bonds_angstrom": {"O181": 0.972}}, {"atom": "Hf11", "bonds_angstrom": {"O194": 2.066, "O163": 2.117, "O181": 2.156, "O65": 2.191, "O69": 2.211, "O204": 2.653}}, {"atom": "Hf18", "bonds_angstrom": {"O119": 2.017, "O86": 2.079, "O73": 2.111, "O55": 2.175, "O171": 2.248, "O181": 2.267}}, {"atom": "Hf39", "bonds_angstrom": {"O203": 2.056, "O101": 2.067, "O112": 2.102, "O65": 2.154, "O105": 2.163, "O82": 2.227}}, {"atom": "Hf30", "bonds_angstrom": {"O86": 2.058, "O101": 2.116, "O109": 2.117, "O64": 2.118, "O97": 2.157, "O82": 2.192}}, {"atom": "O181", "bonds_angstrom": {"H226": 0.972, "Hf11": 2.156, "Hf18": 2.267, "Hf37": 2.419}, "bond_angles_degrees": [90.1, 96.7, 98.1, 98.3, 117.5, 156.8]}]}, "near_atoms_in_HSE06_angstrom": {"start": {"H226": [-0.78, -0.88, 0.8], "O181": [0.79, 0.75, 0.61], "Hf11": [1.18, -1.19, 0.93], "Hf18": [-1.21, 1.07, 1.31], "O65": [0.6, -1.88, -1.07], "O73": [-0.6, 2.83, 0.38], "Hf39": [-1.48, -2.45, -1.3], "Hf37": [1.38, 2.67, 0.0], "O55": [-2.56, 1.46, -0.35], "O112": [-1.87, -0.67, -2.35], "O218": [2.26, 1.74, -1.56], "O82": [-3.07, -1.32, -0.16], "O101": [-1.28, -3.26, 0.58], "O119": [-0.26, 1.38, 3.06], "O86": [-2.18, -0.4, 2.5], "O204": [3.06, -0.7, -0.48], "O163": [2.75, -0.59, 2.21], "O69": [0.51, -1.58, 3.14], "Hf15": [-1.59, 3.13, -1.32], "Hf12": [2.53, -2.37, -1.56], "O214": [0.91, 0.67, -3.62], "O194": [2.36, -2.93, 0.63], "Hf30": [-2.69, -2.26, 1.76], "O63": [0.54, 3.41, -1.91], "O189": [1.95, 3.28, 1.84], "O184": [3.96, 1.71, 0.46], "O171": [-2.58, 2.34, 2.54], "O186": [-0.05, 5.37, -0.24]}, "top, those over 0.1 Å from the start": {"H226": [0.0, 0.0, 0.0], "O181": [0.79, 0.55, 0.55], "Hf11": [0.91, -1.57, 1.07], "O73": [-0.5, 2.73, 0.35], "Hf39": [-1.42, -2.31, -1.24], "Hf37": [1.48, 2.61, -0.04], "O55": [-2.6, 1.55, -0.33], "O101": [-0.99, -3.09, 0.73], "O204": [3.28, -0.72, -0.58], "O163": [2.63, -0.74, 2.15], "O69": [0.4, -1.67, 3.16]}, "end, those over 0.1 Å from the start": {"H226": [0.82, 0.48, -0.57], "O181": [0.76, 0.67, 0.38], "Hf11": [1.09, -1.35, 1.05], "Hf18": [-1.3, 0.98, 1.26], "O73": [-0.65, 2.75, 0.33], "Hf39": [-1.45, -2.36, -1.25], "Hf37": [1.31, 2.99, -0.05], "O218": [2.23, 1.86, -1.46], "O101": [-1.27, -3.41, 0.52], "O119": [-0.23, 1.3, 2.94], "O69": [0.53, -1.67, 3.17], "Hf30": [-2.53, -2.23, 1.73], "O63": [0.5, 3.44, -2.01], "O184": [4.04, 1.74, 0.51], "O186": [0.13, 5.18, -0.2]}}, "run_times": ["r²SCAN relaxation in our DFT code (225 atoms): 109 s on 16 vCPUs (AMD EPYC).", "r²SCAN single point with a search for lower states in our DFT code, 4 runs (225 atoms): 203 to 1,907 s each on 16 vCPUs (AMD EPYC, Intel Xeon).", "sketches of the reaction's routes from a model of springs: 4 s on 2 vCPUs (AMD EPYC).", "searches for saddles and their ends with a learned potential, and not DFT (225 atoms): 13 s on one shared H100.", "r²SCAN single point in our DFT code, 3 runs (225 atoms): 78 to 87 s each on 16 vCPUs (AMD EPYC 9755).", "r²SCAN relaxation of a reaction's end in our DFT code, 6 runs (225 atoms): 132 to 743 s each on 16 vCPUs (AMD EPYC, Intel Xeon).", "r²SCAN elastic band in our DFT code (225 atoms): 965 s on 16 vCPUs (AMD EPYC).", "HSE06 relaxation in our DFT code (225 atoms): 633 s on 16 vCPUs (AMD EPYC).", "HSE06 single point with a search for lower states in our DFT code (225 atoms): 48 s on one H200.", "HSE06 relaxation of a reaction's end in our DFT code, 2 runs (225 atoms): 721 to 1,022 s each on 16 vCPUs (AMD EPYC, Intel Xeon Platinum 8488C).", "HSE06 elastic band in our DFT code (225 atoms): 4,114 s on 32 vCPUs (AMD EPYC).", "HSE06 single point with a search for lower states in our DFT code, 3 runs (225 atoms): 940 to 1,995 s each on 32 vCPUs (AMD EPYC, Intel Xeon).", "HISS single point with a search for lower states in our DFT code, 3 runs (225 atoms): 1,178 to 3,395 s each on 32 vCPUs (AMD EPYC, Intel Xeon).", "HISS single point with a search for lower states in our DFT code (225 atoms): 75 s on one H200.", "r²SCAN displacements of hydrogen in our DFT code, 3 runs (225 atoms): 337 to 502 s each on 16 vCPUs (Intel Xeon)."]}